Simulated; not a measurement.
{"capacitor": "A film of wurtzite Al₀.₇₅Sc₀.₂₅N (0001), 8 cation planes thick, at the polar bulk's lattice, between W(110) electrodes", "model": "It's a periodic stack at 0 K, which starts as one domain with abrupt, coherent interfaces, though the search may move their outermost anions. One slab of the electrode joins the film's top to the next image's bottom, which shorts the capacitor. The cell's area is 71.8 Å², each plane has 8 of the film's cations, and the electrodes are strained onto it. The alloy is one ordered arrangement, with the same composition in every layer, and its rarer cations in zigzag chains of neighbours across the film, so its gap can differ from a random alloy's. Unless a change is named, the film starts stoichiometric, in whole bilayers. Polarisation is counted from the flat, layered form's, so it points to the metal-polar face.", "method": "Plane-wave PAW DFT in VASP 6.6.1 at 520 eV, with 3 irreducible k-points, Gaussian smearing of 0.15 eV and no spin. For each face the learned potential PET-MAD proposed structures, from a basin-hopping search of the registry and the outermost atoms' places, at one orientation of the electrode. Where it found several low ones, they were ranked by three DFT steps each, in a film of 6 cation planes whose middle was held as in the bulk. The whole stack's atoms and its third cell vector were then relaxed in r²SCAN+rVV10, with PET-MAD proposing the steps. Every other method is a single point on that structure. A barrier is the distance from the Fermi level to the film's band edge, extrapolated to its outermost cations along the straight line of the electrostatic potential at its middle's atoms, whose slope is the field. In a polar (001) fluorite that line is fitted with a tail from each face, which falls to 31% a plane, so its field is the one that the middle would have without the faces' distortions. r²SCAN+rVV10's edges are those of a crystal that repeats the film's middle, on a Γ-centred mesh and without spin–orbit coupling. Each other method's edges are those, moved by its difference from r²SCAN+rVV10 in the bulk. r²SCAN+rVV10, PBEsol, LDA and RPBE, whose gaps are too small, are each self-consistent in the whole stack, as is TASK, whose gap is wider. The values with HSE06's edges keep r²SCAN+rVV10's potential and Fermi level in the stack. The polarisation is the Berry phase of the crystal that repeats the middle, and the displacement field adds the electrons' response to the film's field, by PBEsol's optical permittivity. A layer's offset is null where it lacks a fifth or more of the bulk's anions. A contact is a pair within 1.2 times the sum of its covalent radii, and isn't a bond where anions lie between two metals.", "known_errors": "These ideal interfaces miss our marks against measured ones, which are rough, oxidised and full of defects. Our 52 barriers with HSE06's edges are a mean of 0.6 eV (28%) off, counting three that we couldn't calculate as wholly wrong, and their changes between electrodes 0.47 eV (94%), with 71% of signs right. In GaN the Fermi level always came out too near the valence band, by up to 1.2 eV. In our own tests, HSE06 in the whole stack differed from its edges alone by a mean of 0.15 eV, and by up to 0.7 (25%). An electrode twice as thick moved two stacks' barriers by up to 0.07 eV (3%), and Quantum ESPRESSO matched VASP's PBEsol barriers to a mean of 0.01 eV (under 1%). The barriers' changes on switching also miss our mark. Eight are a mean of 0.7 eV (130%) from measured ones, which is worse than guessing no change. SrRuO₃'s screening length on BaTiO₃ is 2.1 and 3.4 times two measured ones. An electrode twice as thick moved two stacks' changes by 0.05 eV (14 and 10%). Faces of nearly the same energy can have very different barriers, and the search can miss a lower one. Between HfO₂, Hf₀.₅Zr₀.₅O₂ and ZrO₂ on one electrode, beyond the usual shift between those films, 30% of the barriers differed by over 0.25 eV (14% of their mean), and the worst by 2.5 eV, which can reverse the change on switching. So such a difference may come from the face that was found, and not from the film or electrode.", "numerical_checks": "The relaxation took 8 DFT points, and left a largest force of 0.029 eV/Å. A single point with spin ended with no moment over 0.05 µB. A finer k-mesh moves PBEsol's barriers by up to 0.030 eV (0.8% of its gap), and the voltage across the film from 0.834 to 0.791 V (by 5%).", "doubts": ["The electrode is strained by up to 6.7%."], "the_film's_bulk": {"lattice": "stress-free", "atoms_in_its_cell": 16, "that_cell's_r²SCAN+rVV10_edges_A": [6.427, 6.459, 4.997], "angles_deg": [90.0, 90.0, 120.2], "gaps_eV": {"r²SCAN+rVV10": 4.12, "PBEsol": 3.58, "LDA": 3.53, "RPBE": 3.74, "TASK": 4.78, "HSE06": 5.05}, "the_polar_phase's_r²SCAN+rVV10_polarisation_across_the_film_uC_per_cm2": 117.3, "its_PBEsol_optical_permittivity": 5.38}, "the_electrodes": {"crystal": "bcc W", "face": "W(110)", "r²SCAN+rVV10_bulk_a_b_c_A": [3.153, 3.153, 3.153], "principal_strains_to_fit_the_film_percent": [-0.5, -6.7], "atomic_planes": 5, "atoms_in_its_first_plane": {"W": 11}}, "on_switching": {"about": "The downward state is the upward one inverted. Each polarity has its own lowest interfaces, so these include any change in their bonding or registry, which a real electrode may not follow. The effective screening length is ε₀ times the barrier's change over the displacement field's, and is negative where that bonding outweighs the imperfect screening.", "either_electrode": {"electron_barrier_with_the_polarisation_pointing_away_less_towards_it_eV": {"r²SCAN+rVV10": -0.9, "PBEsol": -0.83, "LDA": -0.81, "RPBE": -0.86, "TASK": -0.96, "the_methods_agree_in_sign": "yes", "PBEsol_on_a_finer_k-mesh": -0.79}, "r²SCAN+rVV10_effective_screening_length_A": -0.032}}, "polarised_upwards": {"outcome": "It stays polar, with 103% of the bulk's polarisation across its middle.", "between_the_outermost_cation_planes_A": 17.61, "barriers_at_the_bottom_and_top_eV": {"HSE06's edges on r²SCAN+rVV10's line-up": {"for_electrons": [1.73, 2.63], "for_holes": [3.41, 2.51]}, "r²SCAN+rVV10": {"for_electrons": [1.4, 2.3], "for_holes": [2.82, 1.92]}, "PBEsol": {"for_electrons": [1.13, 1.97], "for_holes": [2.54, 1.71]}, "LDA": {"for_electrons": [1.09, 1.9], "for_holes": [2.54, 1.73]}, "RPBE": {"for_electrons": [1.23, 2.09], "for_holes": [2.6, 1.74]}, "TASK": {"for_electrons": [1.72, 2.68], "for_holes": [3.15, 2.2]}, "PBEsol_on_a_finer_k-mesh": {"for_electrons": [1.15, 1.94], "for_holes": [2.53, 1.74]}}, "upward_field_in_the_film_MV_per_cm": {"r²SCAN+rVV10": 5.1, "PBEsol": 4.7, "LDA": 4.6, "RPBE": 4.9, "TASK": 5.4}, "r²SCAN+rVV10_in_the_middle": {"upward_polarisation_of_its_structure_at_no_field_uC_per_cm2": 120.7, "upward_displacement_field_uC_per_cm2": 123.1, "strain_across_the_film_percent": 0.3}, "r²SCAN+rVV10_cation_planes_from_the_bottom": {"height_A": [0.0, 2.51, 5.02, 7.53, 10.04, 12.54, 15.06, 17.61], "cations'_offset_above_their_layer's_anions_A": [0.57, 0.57, 0.57, 0.57, 0.57, 0.57, 0.57, 0.61], "that_offset_in_the_bulk_A": [0.55, 0.55, 0.55, 0.55, 0.55, 0.55, 0.55, 0.55], "states_at_the_Fermi_level_per_eV_and_cation": [0.029, 0.002, 0.00024, 3.2e-05, 9.1e-05, 0.00071, 0.0074, 0.047], "cations'_mean_Bader_charge_e": [2.23, 2.26, 2.26, 2.26, 2.26, 2.26, 2.26, 2.1]}, "r²SCAN+rVV10_interfaces": {"bottom": {"outermost_cations_to_the_electrode's_first_plane_A": 2.61, "that_plane's_buckling_A": 0.51, "outermost_non-metals'_heights_beyond_those_cations_A": {"N": [0.29, 0.41, 0.55, 0.6, 0.61, 0.63, 0.71, 0.78]}, "contacts_from_the_film_to_the_electrode": [{"pair": "N–W", "per_nm2": 20.9, "shortest_and_mean_A": [2.09, 2.35]}, {"pair": "Al–W", "per_nm2": 20.9, "shortest_and_mean_A": [2.76, 3.03]}, {"pair": "Sc–W", "per_nm2": 12.5, "shortest_and_mean_A": [2.84, 3.31]}], "Bader_charge_of_the_electrode's_nearer_half_e_per_nm2": 3.64, "outermost_non-metals'_mean_Bader_charges_e": {"N": -2.04}, "search": "PET-MAD relaxed 192 structures, and DFT tried 2. In J/m² over the chosen one they had 0.00, 0.28 in r²SCAN+rVV10, roughly, and 0.00, 0.30 on PET-MAD."}, "top": {"outermost_cations_to_the_electrode's_first_plane_A": 2.64, "that_plane's_buckling_A": 0.41, "outermost_non-metals'_heights_beyond_those_cations_A": {"N": [-0.7, -0.68, -0.66, -0.66, -0.66, -0.65, -0.6, -0.23]}, "contacts_from_the_film_to_the_electrode": [{"pair": "N–W", "per_nm2": 1.4, "shortest_and_mean_A": [2.64, 2.64]}, {"pair": "Al–W", "per_nm2": 19.5, "shortest_and_mean_A": [2.79, 3.01]}, {"pair": "Sc–W", "per_nm2": 12.5, "shortest_and_mean_A": [2.85, 3.35]}], "Bader_charge_of_the_electrode's_nearer_half_e_per_nm2": -4.21, "outermost_non-metals'_mean_Bader_charges_e": {"N": -2.25}, "search": "PET-MAD relaxed 192 structures, and DFT tried 4. In J/m² over the chosen one they had 0.00, 0.16, 0.26, 0.30 in r²SCAN+rVV10, roughly, and 0.00, 0.13, 0.19, 0.21 on PET-MAD."}}, "r²SCAN+rVV10_structure": {"formula": "Sc16N64Al48W55", "cell_A": [[6.427, 0.0, 0.0], [-0.065, 11.169, 0.0], [-2.172, 1.7, 32.029]], "only_these_atoms_are_printed": "those from 0.7 Å inside the outermost cations' planes to 3.7 Å outside", "atoms_x_y_z_A": "W 2.76 4.76 -2.77; W 0.87 2.89 -2.77; W 5.52 0.86 -2.71; W 0.49 5.92 -2.70; W 1.44 11.12 -2.68; W 3.80 9.91 -2.65; W 5.09 3.89 -2.62; W 2.16 7.86 -2.53; W 4.57 6.85 -2.53; W 6.21 9.04 -2.49; W 3.22 1.85 -2.26; N 3.33 3.60 -0.78; N 1.34 6.69 -0.71; N 4.69 1.05 -0.63; N 0.00 3.69 -0.61; N 1.85 0.99 -0.60; N 3.09 9.30 -0.55; N 6.30 9.20 -0.41; N 4.76 6.63 -0.29; Sc 0.02 0.03 -0.09; Sc 3.04 5.62 -0.08; Al 1.64 2.83 -0.05; Al 6.32 5.62 -0.02; Al 3.20 11.13 0.03; Al 4.88 2.79 0.05; Al 4.69 8.43 0.07; Al 1.46 8.42 0.08; N 4.82 8.50 16.93; N 3.27 11.14 16.95; N 1.59 2.95 16.95; N 4.79 2.84 16.96; N 1.61 8.41 16.97; N 6.30 11.16 17.01; N 3.10 5.56 17.38; Al 3.24 9.34 17.54; Al -0.02 3.77 17.55; Al -0.02 9.34 17.56; Al 4.83 0.96 17.58; Sc 1.63 0.98 17.64; Al 1.54 6.59 17.66; Sc 4.91 6.55 17.66; Al 3.18 3.68 17.70; W 2.92 5.56 20.02; W 2.28 8.64 20.18; W 1.17 3.49 20.20; W 4.03 10.64 20.21; W 5.28 4.50 20.25; W 3.52 2.46 20.25; W 0.56 6.58 20.27; W 5.85 1.47 20.28; W 4.65 7.66 20.31; W -0.04 9.66 20.34; W 1.76 0.47 20.44"}}, "run_times": ["r²SCAN+rVV10 relaxation of the film's bulk crystal in VASP (16 atoms): 2,029 s on 32 vCPUs (AMD EPYC).", "r²SCAN+rVV10, PBEsol, LDA, RPBE, TASK band edges of the film's bulk crystal in VASP (16 atoms): 119 s on 32 vCPUs (AMD EPYC).", "HSE06 band edges of the film's bulk crystal in VASP (16 atoms): 1,373 s on 32 vCPUs (AMD EPYC).", "r²SCAN+rVV10 Berry phases and PBEsol optical permittivity of the film's bulk crystal in VASP (16 atoms): 1,141 s on 32 vCPUs (AMD EPYC).", "r²SCAN+rVV10 relaxation of an electrode's bulk crystal in VASP (2 atoms): 181 s on 16 vCPUs (AMD EPYC).", "search for an interface's structure with the learned potential PET-MAD, 2 runs (119 atoms): 575 to 770 s each on 32 vCPUs (AMD EPYC).", "first relaxation of a capacitor with the learned potential PET-MAD, 6 runs (151 to 183 atoms): 16 to 20 s each on 8 vCPUs (AMD EPYC, Intel Xeon).", "r²SCAN+rVV10 relaxation of a capacitor in VASP, with steps from PET-MAD, 6 runs (151 to 183 atoms): 1,582 to 6,423 s each on 32 vCPUs (AMD EPYC, Intel Xeon).", "r²SCAN+rVV10 single point of a capacitor in VASP, with Bader charges by critic2 (183 atoms): 1,306 s on 32 vCPUs (AMD EPYC).", "PBEsol, LDA, RPBE single points of a capacitor in VASP (183 atoms): 1,682 s on 32 vCPUs (AMD EPYC).", "PBEsol single point of a capacitor in VASP (183 atoms): 1,140 s on 32 vCPUs (AMD EPYC).", "r²SCAN+rVV10 single point of a capacitor with spin in VASP (183 atoms): 3,115 s on 32 vCPUs (AMD EPYC).", "TASK single point of a capacitor in VASP (183 atoms): 1,456 s on 32 vCPUs (Intel Xeon).", "r²SCAN+rVV10 band edges and Berry phase of a crystal that repeats the film's middle in VASP (16 atoms): 113 s on 32 vCPUs (AMD EPYC)."]}